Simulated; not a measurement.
{"material": "amorphous In₄₇Si₃₀Sn₂₃ oxide", "family": "amorphous oxide semiconductors", "design": {"base": "In", "second": "Sn", "second_percent": 23, "third": "Si", "third_percent": 30, "fourth": null, "fourth_percent": 0}, "nominal_atomic_percent": {"In": 17.0, "O": 63.83, "Si": 10.85, "Sn": 8.32}, "method": "One cell of this glass, which learned potentials quenched from the melt and DFT then relaxed. One cell's values scatter about the glass's. Springs kept the hot anions from pairing. So fast a quench leaves more disorder than a real glass has, and the composition may really crystallise or unmix. VASP then calculated the cells in r²SCAN+rVV10 at one k-point, without spin. A cell counts as relaxed if no force is over 0.15 eV/Å. A learned potential proposes how the ions follow a strain or a field, and directions in which it slides are pinned. That can leave one cell's modulus a fifth too high. The moduli are Voigt's averages, an upper bound. Neighbours are counted within 1.32 times the cation's usual distance to its three nearest anions, and their means are over the cations. The mean bond length averages each kind of bond's median. The formation energy is from the elements' crystals and molecules, whose runs had their own cutoff and k-meshes, with no correction. The electrons' responses are plain r²SCAN's. ε∞ is from our DFT code, by perturbation theory on a 3×3×3 mesh, with the cells as VASP had relaxed them. The ions' part of κ is VASP's, with Born charges from a finite field at one k-point. The spectrum is VASP's, of independent electrons on a 3×3×3 mesh, with the empty bands raised by HSE06's shift. Tauc's line is fitted where α is 30,000 to 200,000 per cm, and no gap is given where it ends well below the cells' lowest transitions. The index is at 633 nm, from our DFT code's ε∞, with that spectrum's dispersion.", "check_against_measurements": {"summary": "Against measurements on dense films and bulk glasses of oxides and oxynitrides, this method's mean error, and its root-mean-square error in a change, were: density 1% low and 5% (45 cases); Young's modulus 18% low and 21% (29 cases); index 1% high and 3% (34 cases); dielectric constant κ 3% low and 37% (76 cases); Tauc gap 13% low and 23% (31 cases, and 1 with no value). Over amorphous materials of all sorts, they were 1% high and 2% for 50 bond lengths, and 1% high and 13% for 53 coordination numbers. No formation energy or thermal conductivity was compared. Those cases had ε∞ from VASP's finite field at one k-point, so the index and κ with our DFT code's ε∞ haven't been compared with measurements.", "properties": {"density": {"bar": "met", "least_change_taken_as_resolved": "12%"}, "Young's modulus": {"bar": "missed, with an error in a change of 21% (23% among films), against a bar of 11% and 64% for predicting no change", "least_change_taken_as_resolved": "26%"}, "refractive index": {"bar": "missed, with an error in a change of 4.1% among films, against a bar of 3.5% and 19% for predicting no change", "least_change_taken_as_resolved": "7%"}, "dielectric constant κ": {"bar": "missed, with an error in a change of 37% (45% among films), against a bar of 15% and 90% for predicting no change", "least_change_taken_as_resolved": "57%"}, "mean bond length": {"bar": "missed, with an error in a change of 2.7% among films, against a bar of 2% and 22% for predicting no change", "least_change_taken_as_resolved": "4%"}, "mean coordination number": {"bar": "missed, with an error in a change of 13% (15% among films), against a bar of 10% and 69% for predicting no change", "least_change_taken_as_resolved": "17%"}}}, "atoms_in_the_cell": {"In": 18, "O": 65, "Si": 11, "Sn": 8}, "density_g_per_cm3": 5.571, "youngs_modulus_gpa": 112.94, "mean_coordination": 5.189, "mean_bond_length_angstrom": 2.018, "formation_energy_ev_per_atom": -2.157, "static_dielectric_constant": 10.962, "refractive_index": 1.948, "bulk_modulus_gpa": 94.407, "shear_modulus_gpa": 43.418, "electronic_dielectric_constant": 3.664, "hse06_gap_between_levels_at_gamma_ev": 2.806, "failures": [], "structure_from_the_learned_potential": {"cubic_cell_side_angstrom": 10.945, "positions_angstrom": {"In": [[5.085, 8.899, 10.3], [10.578, 0.955, 3.443], [2.135, 3.262, 8.49], [9.82, 8.933, 2.537], [3.215, 2.459, 3.234], [9.514, 4.675, 6.714], [6.638, 7.274, 7.831], [7.327, 0.145, 8.153], [8.391, 8.52, 10.43], [8.421, 0.822, 0.642], [4.448, 1.597, 0.324], [7.971, 6.139, 4.232], [2.324, 0.185, 5.734], [1.424, 7.372, 4.557], [1.127, 8.7, 10.475], [7.433, 10.789, 4.869], [5.925, 4.587, 1.305], [6.681, 8.425, 2.132]], "O": [[10.719, 4.09, 1.648], [4.188, 1.8, 7.767], [4.772, 0.051, 9.783], [9.884, 5.363, 4.704], [8.444, 7.409, 2.662], [5.998, 9.966, 3.589], [9.003, 10.373, 9.47], [6.885, 1.946, 4.472], [6.553, 7.64, 0.207], [10.431, 1.045, 1.226], [0.235, 0.485, 5.473], [10.319, 8.375, 0.482], [0.794, 3.16, 10.314], [8.97, 10.615, 3.536], [3.117, 8.132, 10.643], [3.781, 1.376, 4.932], [9.265, 2.711, 3.519], [10.253, 2.927, 5.953], [7.332, 2.111, 1.809], [2.672, 1.42, 9.662], [2.044, 10.253, 0.847], [1.579, 1.876, 7.048], [10.418, 6.707, 7.136], [1.142, 2.478, 3.712], [1.455, 7.006, 9.044], [6.06, 7.042, 3.672], [1.804, 5.439, 0.509], [6.914, 2.301, 7.497], [2.602, 2.061, 1.25], [5.364, 3.304, 10.645], [4.992, 9.647, 1.341], [0.678, 10.059, 3.022], [5.411, 6.235, 6.079], [2.114, 6.717, 6.59], [8.564, 10.189, 6.534], [10.285, 5.433, 10.431], [7.41, 1.474, 9.903], [0.745, 4.671, 7.714], [4.96, 3.77, 5.886], [7.17, 4.365, 3.025], [3.548, 6.769, 4.098], [8.066, 9.801, 1.149], [8.786, 4.205, 8.627], [7.936, 7.428, 6.148], [4.107, 4.203, 2.616], [8.397, 6.797, 9.18], [1.416, 5.475, 3.535], [2.074, 9.105, 5.681], [4.395, 6.062, 0.825], [10.814, 9.294, 7.807], [3.11, 10.29, 7.781], [4.817, 1.161, 2.33], [3.475, 4.69, 8.925], [0.639, 10.709, 9.728], [6.217, 5.005, 8.101], [4.758, 8.533, 5.676], [3.276, 10.17, 3.244], [7.526, 4.709, 5.825], [10.449, 8.156, 4.599], [6.725, 9.116, 8.862], [10.18, 1.093, 7.901], [4.47, 7.523, 8.507], [6.008, 0.03, 6.434], [7.599, 4.687, 10.737], [1.978, 7.93, 2.374]], "Si": [[7.644, 2.779, 3.241], [2.052, 9.572, 2.33], [8.797, 5.347, 9.812], [3.692, 0.58, 8.668], [6.042, 4.776, 6.48], [0.023, 1.669, 6.587], [0.433, 4.506, 0.272], [4.94, 7.179, 4.812], [10.374, 10.605, 8.644], [0.949, 6.267, 7.674], [4.786, 10.525, 2.68]], "Sn": [[1.169, 1.198, 0.184], [10.861, 4.064, 3.61], [3.331, 8.357, 7.047], [5.412, 1.886, 6.111], [6.878, 3.32, 9.232], [2.971, 5.872, 2.296], [3.247, 6.243, 10.011], [9.633, 8.491, 6.369]]}}, "structure_relaxed_by_dft": {"cubic_cell_side_angstrom": 10.917, "positions_angstrom": {"In": [[5.075, 8.869, 10.27], [10.541, 0.942, 3.434], [2.136, 3.235, 8.473], [9.795, 8.898, 2.519], [3.216, 2.475, 3.239], [9.496, 4.666, 6.703], [6.622, 7.251, 7.803], [7.291, 0.146, 8.139], [8.374, 8.49, 10.396], [8.388, 0.819, 0.655], [4.469, 1.6, 0.338], [7.959, 6.122, 4.223], [2.312, 0.149, 5.696], [1.402, 7.32, 4.55], [1.127, 8.688, 10.431], [7.407, 10.756, 4.857], [5.928, 4.612, 1.297], [6.661, 8.389, 2.121]], "O": [[10.677, 4.111, 1.658], [4.172, 1.805, 7.752], [4.792, 0.055, 9.757], [9.877, 5.358, 4.694], [8.432, 7.367, 2.635], [5.976, 9.916, 3.593], [8.971, 10.352, 9.45], [6.861, 1.941, 4.46], [6.541, 7.596, 0.196], [10.397, 1.05, 1.226], [0.218, 0.465, 5.456], [10.294, 8.36, 0.472], [0.786, 3.15, 10.298], [8.926, 10.582, 3.505], [3.109, 8.13, 10.603], [3.761, 1.362, 4.922], [9.233, 2.7, 3.501], [10.249, 2.931, 5.92], [7.285, 2.136, 1.785], [2.672, 1.407, 9.647], [2.046, 10.24, 0.851], [1.583, 1.852, 7.024], [10.404, 6.694, 7.102], [1.143, 2.453, 3.7], [1.468, 7.007, 8.998], [6.05, 7.035, 3.667], [1.814, 5.425, 0.506], [6.882, 2.301, 7.473], [2.612, 2.068, 1.261], [5.343, 3.322, 10.618], [4.966, 9.616, 1.335], [0.669, 10.028, 3.017], [5.4, 6.222, 6.059], [2.126, 6.647, 6.561], [8.547, 10.177, 6.525], [10.275, 5.436, 10.392], [7.389, 1.483, 9.882], [0.728, 4.64, 7.72], [4.937, 3.761, 5.846], [7.148, 4.372, 3.029], [3.539, 6.788, 4.076], [8.021, 9.771, 1.136], [8.763, 4.179, 8.612], [7.916, 7.425, 6.122], [4.112, 4.21, 2.604], [8.388, 6.782, 9.127], [1.434, 5.423, 3.538], [2.035, 9.047, 5.684], [4.395, 6.082, 0.823], [10.791, 9.275, 7.798], [3.112, 10.246, 7.77], [4.805, 1.155, 2.347], [3.456, 4.687, 8.875], [0.632, 10.704, 9.714], [6.19, 4.995, 8.082], [4.739, 8.521, 5.7], [3.26, 10.124, 3.257], [7.514, 4.693, 5.817], [10.413, 8.141, 4.573], [6.711, 9.089, 8.831], [10.146, 1.105, 7.878], [4.465, 7.481, 8.491], [5.983, 0.021, 6.421], [7.592, 4.693, 10.721], [1.957, 7.894, 2.346]], "Si": [[7.609, 2.782, 3.231], [2.042, 9.536, 2.324], [8.784, 5.339, 9.784], [3.692, 0.571, 8.652], [6.021, 4.759, 6.458], [0.027, 1.661, 6.561], [0.433, 4.504, 0.279], [4.927, 7.181, 4.807], [10.342, 10.592, 8.627], [0.954, 6.233, 7.65], [4.767, 10.488, 2.684]], "Sn": [[1.177, 1.206, 0.204], [10.837, 4.036, 3.617], [3.299, 8.307, 7.053], [5.384, 1.878, 6.092], [6.854, 3.324, 9.21], [2.969, 5.87, 2.289], [3.249, 6.229, 9.983], [9.617, 8.48, 6.348]]}}, "run_times": ["r²SCAN response to a field in our DFT code, 4 runs (97 to 102 atoms): 26 to 33 s each on one H100."]}